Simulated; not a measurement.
{"formula": "La2MgNiO6", "space_group": "R-3", "property": "point defect", "of": {"defect": "Li on Mg's site"}, "method": {"name": "HSE06 supercell at one k-point, with the atoms held where r²SCAN left them after a search in PBEsol, and corrected for its size", "program": "VASP 6.6.1, with our DFT code for the band gap and the permittivities, and pydefect 0.10.1 for the correction", "known_error": "Only two deep acceptors' levels were checked, which were 0.06 and 0.13 eV deeper than measured; it binds localised holes less deeply than our study in r²SCAN, by up to 2 eV in the widest gaps."}, "notes": ["Charges from +1 to −1 were calculated, in a supercell of 80 atoms whose images lie 10.8 Å apart. There, at one mean-value k-point, away from Γ, VASP relaxed ten defect structures with PBEsol, and then, with r²SCAN, the best at each charge that the defect held. A relaxation stops, often at its first step in the second functional, once it is predicted to gain under 4 meV more in the first or 8 meV in the second, and that gain is counted. One that runs out of steps may have up to 50 meV left. The size correction (after Kumagai and Oba) uses a static permittivity of 22 to 27 by axis.", "In such a compound of Ni, HSE06's gap may be too wide as well as too narrow, and the levels' depths err with it.", "The remaining notes are on the crystal's structure and ground state.", "The gap in r²SCAN is typically 20 to 30% too narrow, by our tests."], "caution": "Some of these results are doubtful; see the notes after them.", "values": {"host_band_gap_eV": 2.67, "stable_charges": [1, -1], "transition_levels": [{"charges": "+1/-1", "above_valence_band_eV": 0.47, "below_conduction_band_eV": 2.21}]}, "structure": {"cell": {"a": 5.474, "c": 13.174}, "sites": [["La", "6c", 0, 0, 0.2508], ["Mg", "3a", 0, 0, 0], ["Ni", "3b", 0, 0, 0.5], ["O", "18f", 0.0152, 0.4572, 0.2475]], "relaxed_in": "r²SCAN", "starting_structure": "a calculated one from the Materials Project"}, "ground_state": {"method": "r²SCAN", "program": "our DFT code", "energy_above_hull_meV_per_atom": 0, "magnetic_order": "none"}, "notes_on_the_results": {"notes": ["VASP then ran HSE06 on three of the defect's structures and on the perfect cell, with the atoms held. Those are the states that were stable in r²SCAN or might become so, and the hybrid hasn't tested any other charge. The valence-band top is the perfect cell's highest level, moved by r²SCAN's step from its k-point to the true top, and the gap of 2.7 eV is HSE06's by our DFT code.", "As the Fermi level rises through the gap, the defect's charge goes from +1 to −1. (+1/−1) lies 0.47 eV above the valence-band top and 2.21 eV below the conduction-band bottom. It takes more than one electron at once (negative U), and there the charge 0 lies 0.35 eV higher.", "Counting from the valence-band top, the study from r²SCAN's energies, in the same gap, has (+1/0) at 0.34 eV; (0/−1) at 0.36 eV. That study's energy at a charge of 0 isn't plain r²SCAN's, whose self-interaction tends to spread a carrier. The trapped hole's energy is taken from its orbital, as calculated in the same structure without that carrier.", "At a charge of −1, it has 6 O at 2.01 to 2.04 Å, where Mg had 6 O at 2.02 Å. At a charge of +1, it has 6 O at 1.88 to 2.11 Å, where Mg had 6 O at 2.02 Å, and one O atom has moved 1.2 Å off its site, and two O have formed a bond of 1.48 Å.", "At a charge of 0, HSE06 leaves a force of 1.1 eV/Å, net of any in the perfect cell, on an atom of a localised state that misses being stable by 0.35 eV, so that state might gain up to some tenths of an eV by relaxing. With self-interaction taken out, the study in r²SCAN traps a hole 0.36 eV from the valence-band top, at a charge of 0. Methods can differ by half an eV or more on such a carrier, even on one structure.", "This Li has no valence electron left to give once the defect's charge is −1, so at +1 the further holes are on the host's atoms. Only the nearest neighbours are listed, so longer bonds may be left out. The host's Ni may turn high-spin beside a defect, which wasn't sought, so lower states may have been missed."]}, "run_times": {"this_property": ["Our DFT code, r²SCAN single point (10 atoms, 98 k-points): 15 s on 4 vCPUs (Intel Xeon).", "Our DFT code, HSE06 single point with band energies (10 atoms, 98 k-points, bands at 1 k-point): 42 s on 16 vCPUs (Intel Xeon).", "Our DFT code, r²SCAN single point with band energies (10 atoms, 162 k-points, bands at 4 k-points): 8 s on 4 vCPUs (Intel Xeon).", "Our DFT code, r²SCAN DFPT Γ-point phonons, permittivity and Born charges with their ground state (10 atoms, 5×5×5 k-mesh, further k-points of its own for the field's response): 14 s on 16 vCPUs (AMD EPYC).", "pydefect, finite-size charge corrections, 15 runs: 2 to 4 s each on 4 vCPUs, summing to 42 s.", "Its runs, timed or not, include those on the perfect crystal, and the semilocal search for the defect's structures."]}}